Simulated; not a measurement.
{"formula": "Cs2CaThTe4", "space_group": "P2/m", "property": "relaxed structure and formation energy", "method": {"name": "r²SCAN+rVV10", "program": "our DFT code"}, "notes": ["A learned potential took the relaxation's first steps, and DFT finished it. No distortion of lower symmetry was looked for, except any that an order of spins or orbitals brings, so the crystal may be unstable against one.", "The values with spin–orbit coupling rest on a further run, with no atom moved. All the others leave it out. In our tests on ThN and ThTe, the coupling raised the formation energy by 0.01 eV per atom in our DFT code, but by 0.06 and 0.03 in VASP.", "The hull is built from a list of measured and predicted phases of these elements, in the same method. Most of those were relaxed by a learned potential and then loosely by DFT, which in a few left the potential's cell as it was.", "In our tests the cohesive energies of Th to Cm missed by up to 1 eV per atom.", "A label such as Cs1 counts that element's sites, in the structure's order.", "The formation energy is relative to bcc Cs, fcc Ca, fcc Th and trigonal Te.", "Our list of phases has no other structure of this formula, so none was compared.", "Thorium has no stable isotope, so this crystal is radioactive.", "The gap in r²SCAN+rVV10 is typically 20 to 30% too narrow, by our tests.", "With spin–orbit coupling a gap in r²SCAN+rVV10 is usually too narrow, so it needn't be nearer the real one than the gap without."], "values": {"formation_energy_eV_per_atom": -1.59, "energy_above_hull_meV_per_atom": 0, "cohesive_energy_eV_per_atom": 4.11, "band_gap_eV": 1.65, "gap_is_direct": true, "least_direct_gap_eV": 1.65, "density_g_per_cm3": 5.3, "volume_Å3_per_atom": 41.08, "magnetic_order": "none", "formation_energy_with_spin_orbit_eV_per_atom": -1.586, "band_gap_with_spin_orbit_eV": 1.43, "least_direct_gap_with_spin_orbit_eV": 1.43, "dimensions_of_bonding": 3, "is_polar": false, "nearest_neighbours_Å": {"Th–Te": 3.11, "Ca–Te": 3.21, "Cs–Te": 3.76}, "neighbours": {"Cs1": "6 Te (4 at 3.81 and 2 at 3.85 Å) [CsTe₆ octahedron, angles 75 to 105°]", "Cs2": "6 Te (2 at 3.76 and 4 at 3.79 Å)", "Ca": "6 Te at 3.21 Å [CaTe₆ octahedron, angles 86 to 94°]", "Th": "6 Te (2 at 3.11 and 4 at 3.17 Å) [ThTe₆ octahedron, angles 86 to 94°]", "Te1": "1 Th at 3.11 Å, 2 Ca at 3.21 Å and 3 Cs (2 at 3.79 and 1 at 3.85 Å)", "Te2": "2 Th at 3.17 Å, 1 Ca at 3.21 Å and 3 Cs (1 at 3.76 and 2 at 3.81 Å)"}, "lowest_mixture_of_other_formulas": [{"formula": "Cs2ThTe3", "space_group": "C2/m", "share_of_atoms": 0.75, "formation_energy_eV_per_atom": -1.466, "structure_is_from": "Alexandria"}, {"formula": "CaTe", "space_group": "Fm-3m", "share_of_atoms": 0.25, "formation_energy_eV_per_atom": -1.927, "structure_is_from": "the Materials Project"}], "energy_above_that_mixture_meV_per_atom": -9}, "structure": {"cell": {"a": 7.972, "b": 4.658, "c": 9.248, "beta": 106.9}, "sites": [["Cs", "1a", 0, 0, 0], ["Cs", "1e", 0.5, 0.5, 0], ["Ca", "1f", 0, 0.5, 0.5], ["Th", "1g", 0.5, 0, 0.5], ["Te", "2m", 0.2395, 0, 0.6937], ["Te", "2n", 0.2735, 0.5, 0.3042]], "relaxed_in": "r²SCAN+rVV10", "before_relaxation": {"source": "a calculated one from the Alexandria database", "space_group": "P2/m", "cell": {"a": 8.084, "b": 4.712, "c": 9.319, "beta": 106.95}, "sites": [["Cs", "1a", 0, 0, 0], ["Cs", "1e", 0.5, 0.5, 0], ["Ca", "1f", 0, 0.5, 0.5], ["Th", "1g", 0.5, 0, 0.5], ["Te", "2m", 0.2405, 0, 0.6915], ["Te", "2n", 0.2765, 0.5, 0.3066]]}}, "notes_on_the_results": {"notes": ["Through its 6 Te, Ca shares edges with 2 Ca and 4 Th. Through its 6 Te, Th shares edges with 4 Ca and 2 Th. That count leaves out Cs.", "The relaxed crystal is itself among the listed phases, one from Alexandria.", "No moments survive from a start with parallel spins.", "The band gap is direct, at Γ."], "on_the_method": {"known_error": "On compounds with a large volume per atom in our tests, it missed measured formation enthalpies by 0.06 eV per atom and volumes by 1.7% on average. Its competing phases and elements may have used any of our builds. Put on one zero, their energies agreed within 0.13 meV per atom in nine of ten, but about one magnetic run in fifty ended in another state."}}, "run_times": {"relaxation_and_ground_state": ["The learned potential PET-MAD, first guess at the structure, which DFT may not use (8 atoms): 9 s on 4 vCPUs (AMD EPYC).", "Our DFT code, r²SCAN+rVV10 single point, 2 runs (8 atoms): 7 s (24 k-points) and 11 s (32 k-points, spin-polarised) on 4 vCPUs (AMD EPYC).", "Our DFT code, r²SCAN+rVV10 relaxation (8 atoms, 32 k-points, 6 steps): 28 s on 4 vCPUs (Intel Xeon).", "Our DFT code, r²SCAN+rVV10 relaxation (8 atoms, 120 k-points, 3 steps): 14 s on 16 vCPUs (Intel Xeon).", "Our DFT code, r²SCAN+rVV10 single point with band energies (8 atoms, 32 k-points, bands at 88 k-points): 12 s on 16 vCPUs (Intel Xeon).", "Our DFT code, r²SCAN+rVV10 single point with band energies (8 atoms, 32 k-points, bands at 11 k-points): 8 s on 4 vCPUs (AMD EPYC).", "Our DFT code, r²SCAN+rVV10+SOC single point with band energies, 2 runs (8 atoms, 24 k-points): 15 s (with a search for the band edges over many further k-points) and 16 s (bands at 10 k-points) on 16 vCPUs (Intel Xeon).", "Together these used 19 vCPU-minutes."]}}